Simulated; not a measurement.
{"formula": "Li5NBr2", "space_group": "Immm", "property": "surface energy and band edges", "of": {"face": "(1 0 0)", "termination": "Li5NBr2, with Li5NBr2 at 1.95 Å beneath it as cut"}, "method": {"name": "r²SCAN on a slab, with HSE06 for the band edges that are marked so", "program": "dft", "known_error": "In our tests on ten faces, ionisation energies were on average 0.4 eV off in HSE06 and 0.8 in r²SCAN, and up to 1.1 and 1.7 too low (MgO), and seven faces' affinities 0.3 and 0.4 eV off on average, and up to 0.9 and 1.2; the surface energy is untested."}, "notes": ["The band edges are the crystal's own, and leave out the face's states in the gap.", "The cut breaks 11.3 Li–Br (2.67 Å) and 2.8 Li–N (1.95 Å) bonds per nm², for the two new faces together.", "The slab is bare and stoichiometric. A learned potential (PET-OMat) chose its cut and starting positions, from which r²SCAN relaxed it, with its middle held. A reconstruction may have been missed.", "The remaining notes are on the crystal's structure and ground state.", "The gap in r²SCAN is typically 20 to 30% too narrow, by our tests."], "values": {"surface_energy_J_per_m2": 0.5, "ionisation_energy_eV": 4.3, "electron_affinity_eV": 1.57, "ionisation_energy_hse06_eV": 4.87, "electron_affinity_hse06_eV": 1.53, "gap_at_face_eV": 1.96, "filled_surface_states_above_valence_top_eV": 0.55, "empty_surface_states_below_conduction_bottom_eV": 0.22, "tensile_surface_stress_averaged_over_directions_N_per_m": 0.3, "outer_atoms_move_out_from_slab_middle_A": {"Li": -0.07, "N": -0.2, "Br": 0.06}}, "structure": {"cell": {"a": 3.891, "b": 6.02, "c": 11.733}, "sites": [["Li", "2a", 0, 0, 0], ["Li", "8l", 0, 0.2836, 0.3807], ["N", "2b", 0, 0.5, 0.5], ["Br", "4j", 0.5, 0, 0.3259]], "relaxed_in": "r²SCAN", "starting_structure": "a calculated one from the Materials Project", "slab": {"atoms": 72, "thickness_A": 17.5, "surface_cell": {"a": 6.02, "b": 11.73, "gamma": 90.0}}}, "ground_state": {"method": "r²SCAN", "program": "dft", "energy_above_hull_meV_per_atom": 0, "magnetic_order": "none"}, "notes_on_the_results": {"notes": ["The remaining notes are on the crystal's structure and ground state.", "An estimate puts this formula's other structure higher. It rests on a stored DFT result in the DFT code's r²SCAN+rVV10, shifted by a fit to the scale of the DFT code's r²SCAN. Only the shift depends on a structure that a learned potential relaxed."]}, "run_times": {"this_property": ["The learned potential PET-OMat, first guess at the structure, which DFT may not use (8 atoms): 8 s on 4 vCPUs (AMD EPYC).", "The learned potential PET-OMat, screening and relaxations of candidate slabs, 3 runs (at most 128 atoms): from 41 s (1 face) to 5.5 min (13 faces) on 16 vCPUs (AMD EPYC), summing to 7.8 min.", "r²SCAN relaxation in a fixed cell, 6 runs (cell with vacuum): from 6 s (24 atoms, 15 k-points, 2 steps) to 13 s (72 atoms, 6 k-points, 5 steps) on 16 vCPUs (AMD EPYC), summing to 51 s.", "r²SCAN single point, 9 runs: from 10 s (8 atoms, 90 k-points) to 43 s (32 atoms, 24 k-points, cell with vacuum) on 4 vCPUs (Intel Xeon), summing to 3.6 min.", "r²SCAN single point, 3 runs (cell with vacuum): from 6 s (32 atoms, 18 k-points) to 15 s (72 atoms, 8 k-points) on 16 vCPUs, summing to 34 s.", "r²SCAN single point with band energies, 3 runs (cell with vacuum): from 9 s (32 atoms, 24 k-points, bands at 26 k-points) to 26 s (72 atoms, 8 k-points, bands at 14 k-points) on 16 vCPUs (AMD EPYC), summing to 51 s.", "r²SCAN single point with band energies, 2 runs (8 atoms, bands at 1 k-point): 6 s (48 k-points) and 7 s (72 k-points) on 4 vCPUs (Intel Xeon).", "HSE06 single point with band energies (8 atoms, 72 k-points, bands at 1 k-point): 6 s on 16 vCPUs (Intel Xeon).", "HSE06 single point, 3 runs (cell with vacuum): from 16 s (24 atoms, 8 k-points) to 21 s (48 atoms, 4 k-points) on 16 vCPUs (AMD EPYC), summing to 55 s.", "Together these used 3.2 vCPU-hours.", "These runs were for 3 cuts of its faces together."]}}